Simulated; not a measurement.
{"formula": "C4H14F6N8S2Si", "space_group": "P-1", "property": "Bader charges", "method": {"name": "r²SCAN+rVV10, with Bader's analysis of the density", "program": "our DFT code", "known_error": "In our tests on over 100 crystals, our DFT code's and VASP's mean charges of an element differed by 0.01 e in the median, and by about 0.3 e at most, in perchlorates, where our DFT code's match a calculation with all the electrons."}, "notes": ["Sites are numbered by element in the order of the structure's list, and are given only where an element's atoms differ by 0.05 e or more.", "A Bader charge is not an oxidation state: in a salt it's usually smaller, and in an alloy it also counts how the atoms share the space.", "Our own script averages the atoms' charges, and gives any maximum of the density on a bond between two like atoms of a non-metal or metalloid to those atoms.", "The remaining notes are on the crystal's structure and ground state.", "In a crystal of molecules, the gap in r²SCAN+rVV10 was typically 35 to 45% narrower than by G₀W₀ in our tests."], "values": {"mean_charges_e": {"Si": 3.41, "C": 1.32, "N": -1.31, "H": 0.5, "S": 0.0, "F": -0.87}, "charges_of_unlike_sites_e": {"C1": 1.85, "C2": 0.79, "H1": 0.51, "H2": 0.5, "H3": 0.47, "H4": 0.51, "H5": 0.5, "H6": 0.51, "H7": 0.52}, "mean_basin_volumes_Å3": {"Si": 2.3, "C": 5.5, "N": 14.9, "H": 2.6, "S": 29.4, "F": 14.6}}, "structure": {"cell": {"a": 6.341, "b": 7.251, "c": 7.852, "alpha": 84.44, "beta": 83.69, "gamma": 67.62}, "sites": [["Si", "1a", 0, 0, 0], ["C", "2i", 0.3347, 0.3794, 0.8156], ["C", "2i", 0.4868, 0.77, 0.4613], ["N", "2i", 0.1662, 0.5323, 0.7524], ["N", "2i", 0.2907, 0.9094, 0.5184], ["N", "2i", 0.3632, 0.3566, 0.9816], ["N", "2i", 0.4876, 0.2361, 0.7149], ["H", "2i", 0.0687, 0.6448, 0.8277], ["H", "2i", 0.1513, 0.5422, 0.6233], ["H", "2i", 0.1873, 1.01, 0.4353], ["H", "2i", 0.2657, 0.9342, 0.6455], ["H", "2i", 0.2689, 0.4709, 0.0557], ["H", "2i", 0.3806, 0.8676, 0.2223], ["H", "2i", 0.4981, 0.2443, 0.0321], ["S", "2i", 0.321, 0.3758, 0.4036], ["F", "2i", 0.0919, 0.7569, 0.068], ["F", "2i", 0.1058, 0.0517, 0.1732], ["F", "2i", 0.2547, 0.9588, 0.8848]], "relaxed_in": "r²SCAN+rVV10", "starting_structure": "a measured one from the Crystallography Open Database"}, "ground_state": {"method": "r²SCAN+rVV10", "program": "our DFT code", "energy_above_hull_meV_per_atom": 40, "magnetic_order": "none"}, "run_times": {"this_property": ["Our DFT code, r²SCAN+rVV10 single point with Bader charges (35 atoms, 140 k-points): 26 s on 16 vCPUs (Intel Xeon)."]}}